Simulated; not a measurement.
{"formula": "Rh2InSn", "space_group": "I4/mmm", "property": "optical response and colour of a metal", "method": {"name": "r²SCAN", "program": "dft", "known_error": "In our tests on 21 metals, its reflectance near 633 nm missed the measured one by 4 percentage points in the median, but by 19 to 28 in copper, TiN and AuAl₂, and in an earlier test by 38 in VN."}, "notes": ["The spectrum is that of independent particles, without local fields or spin–orbit coupling. The free electrons' damping isn't calculated, but taken as 0.1 eV. The transitions between bands are smeared by 0.1 eV, and their lifetimes, which would smooth peaks and dips, are left out.", "A reflectance is a flat surface's at normal incidence, and the colour is that of its mirror reflection in daylight. They and ε are means over polarisations. The film is free-standing and has that mean ε, and the sunlight is AM1.5G. The sphere is far smaller than the wavelength, and a value for a range is a mean over photon energy. The dip is the lowest clear local minimum from 390 to 750 nm, and its place is only rough.", "The lowest plasmon is taken as the first energy at which ε₁ rises through zero with an ε₂ under 2, or under 5 if that zero is sharp. The strongest peak of energy loss can lie far higher. Over 8 eV ε₁ often grazes zero, so the plasmon can be many eV wide, and another zero could have counted. Its energy hasn't been tested against measurement."], "values": {"unscreened_plasma_energy_of_free_electrons_eV": 5.62, "least_unscreened_plasma_energy_over_polarisations_eV": 4.65, "polarisation_of_plasmon_and_onset": "along c", "lowest_plasmon_eV": 15.97, "interband_onset_eV": null, "reflectance_percent": {"450 nm": 50, "550 nm": 50, "633 nm": 48, "650 nm": 48}, "permittivity_at_633_nm": {"ε1": 2.9, "ε2": 16}, "dip_in_reflectance": {"wavelength_nm": 690, "reflectance_percent": 47}, "interband_ε2": {"0.5 eV": 20, "0.75 eV": 33, "1 eV": 21, "1.25 eV": 15, "1.5 eV": 12, "2 eV": 16, "3 eV": 9.4, "5 eV": 11}, "colour_CIELAB": {"L*": 76, "a*": -2, "b*": -1, "C*": 2}, "sunlight_absorbed_by_an_opaque_piece_percent": 43, "daylight_through_a_10_nm_film_percent": 27, "width_of_hyperbolic_range_eV": 0.0, "absorption_of_a_small_sphere_in_water_um2_per_um3": {"400 to 700 nm": 18, "700 to 1350 nm": 7.3}, "mean_interband_ε2_from_800_to_2500_nm": 20}, "structure": {"cell": {"a": 4.369, "c": 6.985}, "sites": [["Rh", "4d", 0, 0.5, 0.25], ["In", "2a", 0, 0, 0], ["Sn", "2b", 0, 0, 0.5]], "relaxed_in": "r²SCAN", "starting_structure": "a calculated one from the Open Quantum Materials Database"}, "ground_state": {"method": "r²SCAN", "program": "dft", "energy_above_hull_meV_per_atom": 81, "magnetic_order": "none"}, "notes_on_the_results": {"notes": ["The free electrons' plasma energy is 5.62 eV (4.6 across c and 7.2 along c). The plasmon is given for light polarised along c, where the crystal conducts best. That polarisation's ε₁ first rises through zero at 3.35 eV, but with an ε₂ of 7.1 that is too damped to count as a plasmon. The lowest zero that is sharp, or has little loss, is the plasmon at 15.97 eV.", "Up to 8 eV, the mean ε₂ of the transitions between bands has local peaks of 35 at 0.8 eV, 17 at 2.2 eV and 13 at 6.1 eV. For light polarised along c, the ε₂ of the transitions between bands is already over 1 at 0.3 eV, the lowest energy that is looked at, so no onset is given. A clear window, in which it stays under 1 just above the plasmon, is looked for only where the plasmon lies under 5 eV.", "At 633 nm, by axis, ε is 4.8 + 17i across c and −0.86 + 14i along c.", "Between 0.5 and 5 eV, a small sphere of it in water absorbs with its most prominent peak at 3.29 eV, where its cross-section for each volume is 38 μm² per μm³ and ε is −0.50 + 7.2i for the polarisation that absorbs most. The sphere's plasmon needs ε₁ near −3.5 and a small ε₂.", "From 1.43 eV to 2.78 eV, ε₁ is negative for one polarisation and positive for another, and that is the widest of several such stretches. But to count as hyperbolic it has to be larger in size than ε₂ in both, and no such range is 0.05 eV wide. Within that stretch it comes nearest at 1.75 eV, where ε is 5.4 + 15i across c and −4.3 + 12i along c."]}, "run_times": {"this_property": ["r²SCAN single point with independent-particle optics (4 atoms, 10×10×10 k-mesh, 63 bands, k·p interpolation between the k-points): 41 s on 4 vCPUs (AMD EPYC)."]}}